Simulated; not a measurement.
{"formula": "MnPd15Zn4", "space_group": "P4/mmm", "property": "orbital make-up of the electronic states", "method": {"name": "r²SCAN, with Löwdin's projections of the states", "program": "our DFT code", "known_error": "In our tests on 61 crystals, our DFT code and VASP agreed within 0.05 eV on a centre and 1 point on a share nine times in ten, but another choice of orbitals often changes a share by 10 to 60% of itself, and typically moves a centre by 0.1 eV, or by 0.3 for an early metal's d and 0.7 for a metal's p."}, "notes": ["Our DFT code projects the states on free atoms' orbitals, made orthogonal by Löwdin's method, and our own script averages over energy, so counts and shares are approximate.", "A shell's centre is the mean energy of the middle 80% of its filled states, over all its element's atoms, and its marks are the means around their 10% and 90% points. Its count includes its share of the bonds, so a formally empty shell has one too.", "In our tests against measurement (in arXiv:1505.05245 and arXiv:2007.11150), r²SCAN put the d states of Zn and Cd 1.6 to 3.2 eV too high.", "Energies are from the Fermi level, and states are counted down to −12 eV, or −17 for Zn 3d. A shell may have gaps between its marks, so its centre is a mean and needn't be a level. Weight in a distant band can pull a mark far out, and the centre too.", "Densities of states are of both spins, and are converged to about 5%, except beside narrow peaks and in dips. Those at the Fermi level are averaged over about 0.1 eV, so beside a steep edge they take in its tail.", "The rest of the states lies in shells that aren't named, such as most elements' outer s, or in no orbital, as between the atoms. Most metals' empty p shells aren't projected on, so their neighbours' counts and shares take in part of that weight.", "The remaining notes are on the crystal's structure and ground state.", "r²SCAN can give a metal moments that are too large, or that the real one lacks, and can choose the wrong order."], "caution": "The crystal's structure or ground state is in some doubt; see the notes after the results.", "structure": {"cell": {"a": 3.877, "c": 19.398}, "sites": [["Mn", "1a", 0, 0, 0], ["Pd", "1c", 0.5, 0.5, 0], ["Pd", "2e", 0, 0.5, 0.5], ["Pd", "2h", 0.5, 0.5, 0.2005], ["Pd", "2h", 0.5, 0.5, 0.4004], ["Pd", "4i", 0, 0.5, 0.1012], ["Pd", "4i", 0, 0.5, 0.3008], ["Zn", "2g", 0, 0, 0.2019], ["Zn", "2g", 0, 0, 0.4002]], "relaxed_in": "r²SCAN", "starting_structure": "a calculated one from the Alexandria database"}, "values": {"filled_shells": {"Mn 3d": {"electrons_per_atom": 5.4, "centre_eV": -2.95, "lower_mark_eV": -4.7, "upper_mark_eV": -1.1}, "Pd 4d": {"electrons_per_atom": 9.4, "centre_eV": -2.65, "lower_mark_eV": -4.6, "upper_mark_eV": -0.8}, "Zn 3d": {"electrons_per_atom": 10.0, "centre_eV": -7.02, "lower_mark_eV": -7.1, "upper_mark_eV": -6.4}}, "states_at_the_fermi_level_per_eV_per_atom": 0.99, "mean_states_per_eV_per_atom_in_ranges_from_the_fermi_level": {"−1.5 to 0 eV": 1.38, "−0.3 to 0 eV": 1.04, "0 to 0.3 eV": 0.71, "0 to 1.5 eV": 0.32}, "shares_at_the_fermi_level_percent": {"Pd 4d": 81, "Mn 3d": 1, "the rest": 17}, "states_at_the_fermi_level_per_eV_per_atom_of_its_element": {"Mn 3d": 0.24, "Pd 4d": 1.07, "Zn 3d": 0.016}}, "ground_state": {"method": "r²SCAN", "program": "our DFT code", "energy_above_hull_meV_per_atom": 41, "magnetic_order": "ferromagnetic", "kind_of_order_is_decided_in_this_method": false}, "notes_on_the_results": {"notes": ["Within 1.5 eV of the Fermi level the density of states, per eV and atom and averaged over about 0.1 eV, is highest (2.51) at −1.45 eV. It stays above half of that from −2.08 to −0.78 eV, which reaches beyond those 1.5 eV. Within 1.5 eV of the Fermi level it is lowest (0.15) at the upper end of that range.", "The remaining notes are on the crystal's structure and ground state.", "The magnetic order is undecided, since the lowest states are too close to rank with confidence."]}, "run_times": {"this_property": ["Our DFT code, r²SCAN single point with density of states (20 atoms, 243 k-points, 1,156-point k-mesh for the density of states, spin-polarised): 2.3 min on 16 vCPUs (Intel Xeon)."]}}